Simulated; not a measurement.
{"formula": "C22H24CdCl2N8O2S2", "space_group": "P-1", "property": "spin–orbit splittings at the band edges", "method": {"name": "r²SCAN with spin–orbit coupling", "program": "dft", "known_error": "In our tests on 11 semiconductors with no atom heavier than tellurium, r²SCAN's split-off energies were typically 5% under the measured ones (in Carrier and Wei, arXiv:cond-mat/0403409), while its gaps are usually too narrow, and its spin splittings have had only one test against measurement (Sakano et al., arXiv:1205.3005)."}, "notes": ["The bands, and so the gap, were made self-consistent with spin–orbit coupling, with no atom moved.", "The crystal has an inversion, which with time reversal keeps every level twofold, so no band's spins are split.", "Coordinates of k are in the reciprocal axes of the conventional cell.", "The remaining notes are on the crystal's structure and ground state.", "In a crystal of molecules, the gap in r²SCAN+rVV10 was typically 35 to 45% narrower than by G₀W₀ in our tests."], "values": {"r²SCAN_gap_without_the_coupling_eV": 3.44, "r²SCAN_gap_with_the_coupling_eV": 3.44, "valence_top_at": "zone-boundary point k = (0, 0, 0.5)", "conduction_bottom_at": "near k = (0.17, −0.58, 0.29)", "valence_spin_splitting_meV": 0, "valence_spin_splitting_coefficient_α_eV_Å": 0, "conduction_spin_splitting_meV": 0, "conduction_spin_splitting_coefficient_α_eV_Å": 0}, "structure": {"cell": {"a": 6.568, "b": 8.449, "c": 11.96, "alpha": 95.01, "beta": 103.93, "gamma": 104.35}, "sites": [["Cd", "1a", 0, 0, 0], ["C", "2i", 0.0199, 0.5717, 0.3101], ["C", "2i", 0.0404, 0.6007, 0.668], ["C", "2i", 0.0809, 0.8229, 0.2276], ["C", "2i", 0.2085, 1.0056, 0.3867], ["C", "2i", 0.2819, 0.9896, 0.5988], ["C", "2i", 0.2854, 0.0834, 0.508], ["C", "2i", 0.3554, 0.0668, 0.7141], ["C", "2i", 0.3646, 0.2559, 0.5348], ["C", "2i", 0.3777, 0.3505, 0.1046], ["C", "2i", 0.433, 0.2384, 0.7402], ["C", "2i", 0.437, 0.3322, 0.6501], ["O", "2i", 0.3145, 0.2149, 0.0113], ["N", "2i", 0.099, 0.697, 0.3938], ["N", "2i", 0.1171, 0.9698, 0.1953], ["N", "2i", 0.1341, 0.8386, 0.3459], ["N", "2i", 0.1974, 0.084, 0.2953], ["H", "2i", -0.0069, 0.3984, 0.4256], ["H", "2i", 0.0483, 0.3245, 0.2947], ["H", "2i", 0.2137, 0.6595, 0.7097], ["H", "2i", 0.2223, 0.8565, 0.5782], ["H", "2i", 0.2487, 0.4125, 0.0914], ["H", "2i", 0.3515, -0.0068, 0.784], ["H", "2i", 0.3697, 0.3283, 0.4646], ["H", "2i", 0.4445, 0.1771, 1.0122], ["H", "2i", 0.3951, 0.306, 0.1887], ["H", "2i", 0.5309, 0.4368, 0.1029], ["H", "2i", 0.4915, 0.2973, 0.8305], ["H", "2i", 0.5013, 0.5341, 0.33], ["S", "2i", 0.0142, 0.3823, 0.8331], ["Cl", "2i", 0.2074, 0.7905, 0.9556]], "relaxed_in": "r²SCAN+rVV10", "starting_structure": "a measured one from the Crystallography Open Database"}, "ground_state": {"method": "r²SCAN+rVV10", "program": "dft", "energy_above_hull_meV_per_atom": 272, "magnetic_order": "none"}, "notes_on_the_results": {"notes": ["Without the coupling, neither edge is a threefold level that lies clear of the other bands, so no split-off energy is given.", "The remaining notes are on the crystal's structure and ground state.", "Its volume ends 6% smaller than in the measured structure from which it began. The calculation leaves out thermal and zero-point expansion."]}, "run_times": {"this_property": ["r²SCAN single point, 2 runs (61 atoms): 9 s (18 k-points) and 19 s (72 k-points) on 16 vCPUs (AMD EPYC).", "r²SCAN single point with band energies, 2 runs (61 atoms, 18 k-points): 21 s (bands at 83 k-points) and 31 s (bands at 110 k-points) on 16 vCPUs (AMD EPYC).", "r²SCAN+SOC single point with band energies (61 atoms, 18 k-points, with a search for the band edges over many further k-points): 24 s on 16 vCPUs (AMD EPYC).", "Together these used 28 vCPU-minutes."]}}